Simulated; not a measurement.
{"formula": "Rb3NaBe2F8", "space_group": "P-3m1", "property": "band gap", "method": {"name": "HSE06, without phonons or spin–orbit coupling, but for the values that name the coupling", "program": "dft"}, "values": {"band_gap_eV": 9.07, "gap_type": "indirect", "valence_top_at": "K", "conduction_bottom_at": "Γ", "least_direct_gap_eV": 9.15, "least_direct_gap_at": "Γ", "band_gap_with_spin_orbit_eV": 9.07}, "structure": {"cell": {"a": 5.722, "c": 7.452}, "sites": [["Rb", "1a", 0, 0, 0], ["Rb", "2d", "1/3", "2/3", 0.3232], ["Na", "1b", 0, 0, 0.5], ["Be", "2d", "1/3", "2/3", 0.7585], ["F", "2d", "1/3", "2/3", 0.9617], ["F", "6i", 0.1857, 0.8143, 0.6816]], "relaxed_in": "r²SCAN", "starting_structure": "a measured one from the Crystallography Open Database"}, "ground_state": {"method": "r²SCAN", "program": "dft", "energy_above_hull_meV_per_atom": 0, "band_gap_eV": 7.77, "magnetic_order": "none"}, "notes_on_the_results": {"notes": ["Spin–orbit coupling doesn't change the gap in r²SCAN on this structure, and so is taken not to change HSE06's."], "on_the_method": {"known_error": "In our tests on 19 halides to which it gave over 6 eV, HSE06 was 2 eV narrower than the measured gap on average."}}, "run_times": {"this_property": ["HSE06 single point with band energies (14 atoms, 36 k-points, bands at 3 k-points): 12 s on 16 vCPUs (AMD EPYC).", "r²SCAN+SOC single point with band energies (14 atoms, 48 k-points, with a search for the band edges over many further k-points): 7 s on 16 vCPUs (AMD EPYC).", "Together these used 5.1 vCPU-minutes.", "Of these, the runs added for a study of the band edges with spin–orbit coupling (methods run: r²SCAN+SOC) used 1.9 vCPU-minutes.", "A calculation may also rest on runs that weren't added for it."]}}